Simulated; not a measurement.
{"formula": "La2Ti4O11", "space_group": "C2/c", "property": "surface energy and band edges", "of": {"face": "(0 0 1)", "termination": "2 O, with LaTiO at 0.46 Å beneath it as cut"}, "method": {"name": "r²SCAN on a slab, with HSE06 for the band edges that are marked so", "program": "dft", "known_error": "In our tests on ten faces, ionisation energies were on average 0.4 eV off in HSE06 and 0.8 in r²SCAN, and up to 1.1 and 1.7 too low (MgO), and seven faces' affinities 0.3 and 0.4 eV off on average, and up to 0.9 and 1.2; the surface energy is untested."}, "notes": ["The band edges are the crystal's own, and leave out the face's states in the gap.", "The cut breaks 11.3 La–O (2.40 to 2.63 Å) and 5.7 Ti–O (1.93 Å) bonds per nm², for the two new faces together.", "The slab is bare and stoichiometric. A learned potential (PET-OMat) chose its cut and starting positions, from which r²SCAN relaxed it, with its middle held. A reconstruction may have been missed.", "The remaining notes are on the crystal's structure and ground state.", "In a wide-gap oxide of Ti, V, Nb, Ta, Mo or W, the gap in r²SCAN is typically 0 to 15% below the measured edge of absorption, by our tests."], "caution": "Some of these results are doubtful; see the notes after them.", "values": {"surface_energy_J_per_m2": 0.94, "ionisation_energy_eV": 6.49, "electron_affinity_eV": 2.85, "ionisation_energy_hse06_eV": 7.22, "electron_affinity_hse06_eV": 2.34, "gap_at_face_eV": 3.41, "filled_surface_states_above_valence_top_eV": 0.23, "tensile_surface_stress_averaged_over_directions_N_per_m": 2.2, "outer_atoms_move_out_from_slab_middle_A": {"O": {"least": -0.07, "greatest": 0.08}}}, "structure": {"cell": {"a": 13.886, "b": 5.088, "c": 12.91, "beta": 109.36}, "sites": [["La", "8f", 0.1979, 0.0058, 0.0965], ["Ti", "8f", 0.0299, 0.4535, 0.9029], ["Ti", "8f", 0.1071, 0.0488, 0.3114], ["O", "4e", 0, 0.3391, 0.25], ["O", "8f", 0.0428, 0.1478, 0.6696], ["O", "8f", 0.0673, 0.3546, 0.0556], ["O", "8f", 0.1352, 0.2721, 0.438], ["O", "8f", 0.155, 0.2368, 0.9042], ["O", "8f", 0.2161, 0.1476, 0.2808]], "relaxed_in": "r²SCAN", "starting_structure": "a guess, made by putting other elements into another crystal's structure, and relaxing or resizing it with learned potentials", "slab": {"atoms": 68, "thickness_A": 24.4, "surface_cell": {"a": 5.09, "b": 7.39, "gamma": 110.1}}}, "ground_state": {"method": "r²SCAN", "program": "dft", "energy_above_hull_meV_per_atom": 0, "magnetic_order": "none"}, "notes_on_the_results": {"notes": ["The surface stress isn't converged with thickness: a thinner slab gives 1.8 N/m."]}, "run_times": {"this_property": ["The learned potential PET-OMat, first guess at the structure, which DFT may not use (34 atoms): 12 s on 4 vCPUs (AMD EPYC).", "The learned potential PET-OMat, screening and relaxations of candidate slabs, 4 runs: from 67 s (at most 128 atoms, 1 face) to 12 min (at most 128 atoms, 12 faces) on 16 vCPUs (AMD EPYC), summing to 22 min.", "r²SCAN relaxation in a fixed cell, 6 runs (cell with vacuum): from 23 s (34 atoms, 12 k-points, 8 steps) to 97 s (102 atoms, 8 k-points, 8 steps) on 16 vCPUs (AMD EPYC), summing to 5.7 min.", "r²SCAN single point, 8 runs: from 9 s (34 atoms, 12 k-points, cell with vacuum) to 53 s (102 atoms, 8 k-points, cell with vacuum) on 16 vCPUs (AMD EPYC), summing to 3.7 min.", "r²SCAN single point, 4 runs: from 24 s (34 atoms, 6 k-points, cell with vacuum) to 37 s (68 atoms, 3 k-points, cell with vacuum) on 4 vCPUs (AMD EPYC), summing to 1.9 min.", "r²SCAN single point with band energies, 3 runs (cell with vacuum): from 54 s (68 atoms, 12 k-points, bands at 29 k-points) to 99 s (102 atoms, 8 k-points, bands at 18 k-points) on 16 vCPUs (AMD EPYC), summing to 4.0 min.", "r²SCAN single point with band energies, 2 runs (34 atoms, bands at 1 k-point): 17 s (16 k-points) and 20 s (25 k-points) on 4 vCPUs (AMD EPYC).", "HSE06 single point with band energies (34 atoms, 16 k-points, bands at 4 k-points): 49 s on 16 vCPUs (AMD EPYC).", "HSE06 single point, 3 runs (cell with vacuum): from 32 s (34 atoms, 6 k-points) to 68 s (68 atoms, 3 k-points) on 16 vCPUs (AMD EPYC), summing to 2.7 min.", "Together these used 10 vCPU-hours.", "These runs were for 3 cuts of its faces together."]}}